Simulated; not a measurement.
{"material": "amorphous Ba₀.₅Zr₀.₅O₁.₂₉N₀.₁₄ on 4H-SiC", "family": "amorphous insulators on GaN and silicon carbide", "design": {"channel": "4H-SiC", "host": "Zr", "guest": "Ba", "share": 0.5, "nitrogen": 0.1}, "what": "one periodic stack of amorphous Ba₀.₅Zr₀.₅O₁.₂₉N₀.₁₄ and 4H-SiC(0001), with two interfaces", "formula": "Ba18Zr18C120H24N6O57Si120", "method": "Quenched from the melt with the learned potential PET-MAD, and partly relaxed in r²SCAN with the channel's inner planes held. The barriers use this stack's line-up, HSE06 edges for the channel, and dielectric-dependent PBE0 edges for the vibrating glass. The channel is two mirrored halves, whose backs are capped with hydrogen and face each other across a gap.", "check_against_measurements": {"summary": "Barriers for holes were compared with 18 photoemission values from three groups, mostly of simple oxides on GaN. A change of insulator within one group's values was 0.63 eV off, against 1.03 eV for predicting no change, but among the metal oxides alone it was hardly better than predicting no change. Barriers for electrons failed the same check (1.6 eV off, no better than no change), and oxynitrides, the interface's own dipole and the other properties are unchecked.", "properties": {"barrier for holes": {"bar": "missed, with an error in a change of 0.63 eV, where 0.5 was allowed and predicting no change gives 1.03", "least_change_taken_as_resolved": "0.65 eV"}}, "failed": {"barrier for electrons": "an error in a change of 1.63 eV, against a bar of 0.50 and 1.60 for predicting no change"}}, "known_limit": "Against 12 measured cases on GaN and SiC, ten of this method's conduction edges were within about 0.8 eV, as often high as low. MgO's was about 3 eV too low, and that of an oxide of Al and Ti 1.5 eV too high. So a change in the barrier for electrons between insulators was no better than predicting none.", "caveats": ["By our own rule, a cell is partly crystallised if its cations' strongest Bragg peak is over half a perfect crystal's. Glassy ones have 0.15 to 0.4 of it, and some lie between.", "The hybrid's gaps of these glasses can miss those of real films by about 2 eV either way. Silica's is 9.9 eV against a measured 8.9 (Afanas'ev and Stesmans, 2000), and MgO's barriers on GaN are 2.3 eV for holes and 0.1 for electrons, against a measured 1.2 and 2.8 (Supardan and colleagues, 2019)."], "quench_ps": 13.8, "partly_crystallised": false, "strongest_bragg_peak_of_the_cations": 0.307, "barriers_ev": {"electrons": 0.159, "holes": 1.18}, "r2scan_gap_at_one_k_point_ev": 1.65, "largest_force_left_ev_angstrom": 0.23, "structure_from_learned_potential": {"lattice_angstrom": [[9.228, 5.328, 0.0], [-9.228, 5.328, 0.0], [0.0, 0.0, 47.877]], "sites_fractional": [["Si", 0.9996, 0.4994, 0.5741], ["Si", 0.167, 0.8315, 0.5742], ["Si", 0.0072, 0.002, 0.5737], ["Si", 0.1678, 0.3361, 0.5747], ["Si", 0.337, 0.6696, 0.5743], ["Si", 0.3294, 0.1645, 0.5733], ["Si", 0.4966, 0.5028, 0.5738], ["Si", 0.6636, 0.8345, 0.5643], ["Si", 0.503, 0.009, 0.5738], ["Si", 0.6694, 0.3373, 0.5638], ["Si", 0.8325, 0.6731, 0.5745], ["Si", 0.8367, 0.1713, 0.573], ["C", 0.1671, 0.6653, 0.5603], ["C", 0.3339, 0.0009, 0.5598], ["C", 0.1672, 0.1693, 0.5594], ["C", 0.3336, 0.5012, 0.5594], ["C", 0.5001, 0.8404, 0.5588], ["C", 0.4998, 0.3352, 0.56], ["C", 0.6645, 0.6668, 0.5593], ["C", 0.8353, 0.0014, 0.5602], ["C", 0.6703, 0.1701, 0.5586], ["C", 0.8353, 0.5068, 0.5596], ["C", 0.0001, 0.8336, 0.5599], ["C", 0.0007, 0.3345, 0.5595], ["Si", 0.1667, 0.6658, 0.5208], ["Si", 0.3325, 0.9995, 0.5205], ["Si", 0.1666, 0.1668, 0.5203], ["Si", 0.3325, 0.4998, 0.5205], ["Si", 0.4984, 0.8341, 0.5192], ["Si", 0.4984, 0.3332, 0.5194], ["Si", 0.6661, 0.666, 0.5193], ["Si", 0.835, 0.0011, 0.5195], ["Si", 0.6672, 0.1666, 0.519], ["Si", 0.8354, 0.5025, 0.5194], ["Si", 0.0007, 0.8336, 0.5205], ["Si", 0.0011, 0.3342, 0.5204], ["C", 0.1667, 0.5, 0.5068], ["C", 0.3333, 0.8333, 0.5068], ["C", 0.1667, 1.0, 0.5068], ["C", 0.3333, 0.3333, 0.5068], ["C", 0.5, 0.6667, 0.5068], ["C", 0.5, 0.1667, 0.5068], ["C", 0.6667, 0.5, 0.5068], ["C", 0.8333, 0.8333, 0.5068], ["C", 0.6667, 1.0, 0.5068], ["C", 0.8333, 0.3333, 0.5068], ["C", 0.0, 0.6667, 0.5068], ["C", 0.0, 0.1667, 0.5068], ["Si", 0.1667, 0.5, 0.4672], ["Si", 0.3333, 0.8333, 0.4672], ["Si", 0.1667, 1.0, 0.4672], ["Si", 0.3333, 0.3333, 0.4672], ["Si", 0.5, 0.6667, 0.4672], ["Si", 0.5, 0.1667, 0.4672], ["Si", 0.6667, 0.5, 0.4672], ["Si", 0.8333, 0.8333, 0.4672], ["Si", 0.6667, 1.0, 0.4672], ["Si", 0.8333, 0.3333, 0.4672], ["Si", 0.0, 0.6667, 0.4672], ["Si", 0.0, 0.1667, 0.4672], ["C", 0.1667, 0.6667, 0.454], ["C", 0.3333, 0.0, 0.454], ["C", 0.1667, 0.1667, 0.454], ["C", 0.3333, 0.5, 0.454], ["C", 0.5, 0.8333, 0.454], ["C", 0.5, 0.3333, 0.454], ["C", 0.6667, 0.6667, 0.454], ["C", 0.8333, 0.0, 0.454], ["C", 0.6667, 0.1667, 0.454], ["C", 0.8333, 0.5, 0.454], ["C", 0.0, 0.8333, 0.454], ["C", 0.0, 0.3333, 0.454], ["Si", 0.1667, 0.6667, 0.4146], ["Si", 0.3333, 0.0, 0.4146], ["Si", 0.1667, 0.1667, 0.4146], ["Si", 0.3333, 0.5, 0.4146], ["Si", 0.5, 0.8333, 0.4146], ["Si", 0.5, 0.3333, 0.4146], ["Si", 0.6667, 0.6667, 0.4146], ["Si", 0.8333, 0.0, 0.4146], ["Si", 0.6667, 0.1667, 0.4146], ["Si", 0.8333, 0.5, 0.4146], ["Si", 0.0, 0.8333, 0.4146], ["Si", 0.0, 0.3333, 0.4146], ["C", 1.0, 0.5, 0.4016], ["C", 0.1667, 0.8333, 0.4016], ["C", 0.0, 0.0, 0.4016], ["C", 0.1667, 0.3333, 0.4016], ["C", 0.3333, 0.6667, 0.4016], ["C", 0.3333, 0.1667, 0.4016], ["C", 0.5, 0.5, 0.4016], ["C", 0.6667, 0.8333, 0.4016], ["C", 0.5, 1.0, 0.4016], ["C", 0.6667, 0.3333, 0.4016], ["C", 0.8333, 0.6667, 0.4016], ["C", 0.8333, 0.1667, 0.4016], ["Si", 1.0, 0.5, 0.362], ["Si", 0.1667, 0.8333, 0.362], ["Si", 0.0, 0.0, 0.362], ["Si", 0.1667, 0.3333, 0.362], ["Si", 0.3333, 0.6667, 0.362], ["Si", 0.3333, 0.1667, 0.362], ["Si", 0.5, 0.5, 0.362], ["Si", 0.6667, 0.8333, 0.362], ["Si", 0.5, 1.0, 0.362], ["Si", 0.6667, 0.3333, 0.362], ["Si", 0.8333, 0.6667, 0.362], ["Si", 0.8333, 0.1667, 0.362], ["C", 0.1667, 0.6667, 0.3489], ["C", 0.3333, 0.0, 0.3489], ["C", 0.1667, 0.1667, 0.3489], ["C", 0.3333, 0.5, 0.3489], ["C", 0.5, 0.8333, 0.3489], ["C", 0.5, 0.3333, 0.3489], ["C", 0.6667, 0.6667, 0.3489], ["C", 0.8333, 0.0, 0.3489], ["C", 0.6667, 0.1667, 0.3489], ["C", 0.8333, 0.5, 0.3489], ["C", 0.0, 0.8333, 0.3489], ["C", 0.0, 0.3333, 0.3489], ["H", 0.1667, 0.6667, 0.3265], ["H", 0.3333, 0.0, 0.3265], ["H", 0.1667, 0.1667, 0.3265], ["H", 0.3333, 0.5, 0.3265], ["H", 0.5, 0.8333, 0.3265], ["H", 0.5, 0.3333, 0.3265], ["H", 0.6667, 0.6667, 0.3265], ["H", 0.8333, 0.0, 0.3265], ["H", 0.6667, 0.1667, 0.3265], ["H", 0.8333, 0.5, 0.3265], ["H", 0.0, 0.8333, 0.3265], ["H", 0.0, 0.3333, 0.3265], ["Si", 0.9989, 0.4992, 0.0007], ["Si", 0.1654, 0.8341, 0.9996], ["Si", 0.9987, 0.0061, 0.0007], ["Si", 0.1683, 0.3357, 0.0007], ["Si", 0.3364, 0.6729, 0.0002], ["Si", 0.3314, 0.1678, 0.0001], ["Si", 0.5014, 0.5026, 0.0008], ["Si", 0.6713, 0.836, 0.9992], ["Si", 0.5067, 0.0035, 0.9997], ["Si", 0.66, 0.3297, 0.9993], ["Si", 0.8291, 0.6607, 0.0001], ["Si", 0.8335, 0.1717, 0.0005], ["C", 0.1665, 0.669, 0.0129], ["C", 0.3347, 0.0006, 0.0117], ["C", 0.1666, 0.1686, 0.0134], ["C", 0.3343, 0.5039, 0.0132], ["C", 0.5037, 0.8356, 0.0128], ["C", 0.4968, 0.3337, 0.0136], ["C", 0.6678, 0.6684, 0.0129], ["C", 0.833, 0.0031, 0.0135], ["C", 0.6666, 0.1687, 0.0139], ["C", 0.831, 0.4972, 0.0129], ["C", 0.9977, 0.834, 0.0121], ["C", 0.0023, 0.3353, 0.0135], ["Si", 0.1667, 0.6673, 0.0526], ["Si", 0.3339, 0.0002, 0.0521], ["Si", 0.1667, 0.1672, 0.0528], ["Si", 0.3335, 0.5007, 0.0527], ["Si", 0.5011, 0.8339, 0.0524], ["Si", 0.4994, 0.3332, 0.0527], ["Si", 0.667, 0.6672, 0.0525], ["Si", 0.833, 0.0004, 0.0527], ["Si", 0.6665, 0.167, 0.0527], ["Si", 0.8326, 0.4992, 0.0525], ["Si", 0.9995, 0.8332, 0.0523], ["Si", 0.0003, 0.3335, 0.0528], ["C", 0.1667, 0.5, 0.0656], ["C", 0.3333, 0.8333, 0.0656], ["C", 0.1667, 1.0, 0.0656], ["C", 0.3333, 0.3333, 0.0656], ["C", 0.5, 0.6667, 0.0656], ["C", 0.5, 0.1667, 0.0656], ["C", 0.6667, 0.5, 0.0656], ["C", 0.8333, 0.8333, 0.0656], ["C", 0.6667, 1.0, 0.0656], ["C", 0.8333, 0.3333, 0.0656], ["C", 0.0, 0.6667, 0.0656], ["C", 0.0, 0.1667, 0.0656], ["Si", 0.1667, 0.5, 0.1052], ["Si", 0.3333, 0.8333, 0.1052], ["Si", 0.1667, 1.0, 0.1052], ["Si", 0.3333, 0.3333, 0.1052], ["Si", 0.5, 0.6667, 0.1052], ["Si", 0.5, 0.1667, 0.1052], ["Si", 0.6667, 0.5, 0.1052], ["Si", 0.8333, 0.8333, 0.1052], ["Si", 0.6667, 1.0, 0.1052], ["Si", 0.8333, 0.3333, 0.1052], ["Si", 0.0, 0.6667, 0.1052], ["Si", 0.0, 0.1667, 0.1052], ["C", 0.1667, 0.6667, 0.1184], ["C", 0.3333, 0.0, 0.1184], ["C", 0.1667, 0.1667, 0.1184], ["C", 0.3333, 0.5, 0.1184], ["C", 0.5, 0.8333, 0.1184], ["C", 0.5, 0.3333, 0.1184], ["C", 0.6667, 0.6667, 0.1184], ["C", 0.8333, 0.0, 0.1184], ["C", 0.6667, 0.1667, 0.1184], ["C", 0.8333, 0.5, 0.1184], ["C", 0.0, 0.8333, 0.1184], ["C", 0.0, 0.3333, 0.1184], ["Si", 0.1667, 0.6667, 0.1578], ["Si", 0.3333, 0.0, 0.1578], ["Si", 0.1667, 0.1667, 0.1578], ["Si", 0.3333, 0.5, 0.1578], ["Si", 0.5, 0.8333, 0.1578], ["Si", 0.5, 0.3333, 0.1578], ["Si", 0.6667, 0.6667, 0.1578], ["Si", 0.8333, 0.0, 0.1578], ["Si", 0.6667, 0.1667, 0.1578], ["Si", 0.8333, 0.5, 0.1578], ["Si", 0.0, 0.8333, 0.1578], ["Si", 0.0, 0.3333, 0.1578], ["C", 1.0, 0.5, 0.1708], ["C", 0.1667, 0.8333, 0.1708], ["C", 0.0, 0.0, 0.1708], ["C", 0.1667, 0.3333, 0.1708], ["C", 0.3333, 0.6667, 0.1708], ["C", 0.3333, 0.1667, 0.1708], ["C", 0.5, 0.5, 0.1708], ["C", 0.6667, 0.8333, 0.1708], ["C", 0.5, 1.0, 0.1708], ["C", 0.6667, 0.3333, 0.1708], ["C", 0.8333, 0.6667, 0.1708], ["C", 0.8333, 0.1667, 0.1708], ["Si", 1.0, 0.5, 0.2104], ["Si", 0.1667, 0.8333, 0.2104], ["Si", 0.0, 0.0, 0.2104], ["Si", 0.1667, 0.3333, 0.2104], ["Si", 0.3333, 0.6667, 0.2104], ["Si", 0.3333, 0.1667, 0.2104], ["Si", 0.5, 0.5, 0.2104], ["Si", 0.6667, 0.8333, 0.2104], ["Si", 0.5, 1.0, 0.2104], ["Si", 0.6667, 0.3333, 0.2104], ["Si", 0.8333, 0.6667, 0.2104], ["Si", 0.8333, 0.1667, 0.2104], ["C", 0.1667, 0.6667, 0.2235], ["C", 0.3333, 0.0, 0.2235], ["C", 0.1667, 0.1667, 0.2235], ["C", 0.3333, 0.5, 0.2235], ["C", 0.5, 0.8333, 0.2235], ["C", 0.5, 0.3333, 0.2235], ["C", 0.6667, 0.6667, 0.2235], ["C", 0.8333, 0.0, 0.2235], ["C", 0.6667, 0.1667, 0.2235], ["C", 0.8333, 0.5, 0.2235], ["C", 0.0, 0.8333, 0.2235], ["C", 0.0, 0.3333, 0.2235], ["H", 0.1667, 0.6667, 0.2459], ["H", 0.3333, 0.0, 0.2459], ["H", 0.1667, 0.1667, 0.2459], ["H", 0.3333, 0.5, 0.2459], ["H", 0.5, 0.8333, 0.2459], ["H", 0.5, 0.3333, 0.2459], ["H", 0.6667, 0.6667, 0.2459], ["H", 0.8333, 0.0, 0.2459], ["H", 0.6667, 0.1667, 0.2459], ["H", 0.8333, 0.5, 0.2459], ["H", 0.0, 0.8333, 0.2459], ["H", 0.0, 0.3333, 0.2459], ["Zr", 0.7836, 0.6112, 0.7736], ["O", 0.7146, 0.4979, 0.675], ["N", 0.5505, 0.9317, 0.908], ["Zr", 0.0199, 0.9246, 0.7954], ["Zr", 0.8713, 0.8542, 0.7251], ["Ba", 0.2248, 0.994, 0.7076], ["Zr", 0.2603, 0.5604, 0.812], ["O", 0.3305, 0.1725, 0.6068], ["O", 0.524, 0.0044, 0.9655], ["O", 0.723, 0.8758, 0.703], ["O", 0.4464, 0.1908, 0.8304], ["N", 0.1567, 0.922, 0.8236], ["O", 0.1475, 0.5082, 0.6552], ["O", 0.1033, 0.5532, 0.909], ["O", 0.7695, 0.5032, 0.738], ["O", 0.9935, 0.8473, 0.9078], ["Zr", 0.1771, 0.1598, 0.6385], ["Ba", 0.9727, 0.635, 0.8414], ["O", 0.0054, 0.4941, 0.9665], ["O", 0.3308, 0.6797, 0.9657], ["O", 0.6438, 0.2621, 0.8779], ["Ba", 0.0685, 0.3204, 0.8814], ["O", 0.6858, 0.8474, 0.9649], ["Ba", 0.5581, 0.5723, 0.6991], ["O", 0.4378, 0.2755, 0.9112], ["Ba", 0.2004, 0.3065, 0.7548], ["Zr", 0.3379, 0.5175, 0.6332], ["O", 0.4748, 0.6875, 0.8286], ["Ba", 0.9791, 0.686, 0.6456], ["O", 0.833, 0.1645, 0.6067], ["Zr", 0.2344, 0.5893, 0.6944], ["O", 0.587, 0.5058, 0.8597], ["O", 0.8266, 0.1103, 0.8529], ["O", 0.8298, 0.3207, 0.6635], ["Ba", 0.0873, 0.6263, 0.7542], ["Zr", 0.98, 0.3207, 0.6359], ["O", 0.35, 0.345, 0.6564], ["O", 0.4173, 0.6522, 0.6693], ["Zr", 0.5949, 0.5991, 0.8227], ["O", 0.8148, 0.6726, 0.6077], ["O", 0.2682, 0.1251, 0.7789], ["Ba", 0.9507, 0.9561, 0.8629], ["O", 0.4711, 0.9489, 0.8515], ["Zr", 0.69, 0.0086, 0.9414], ["Ba", 0.8672, 0.1531, 0.7013], ["Ba", 0.3945, 0.696, 0.8808], ["O", 0.2826, 0.7835, 0.7075], ["O", 0.1817, 0.3452, 0.9659], ["Ba", 0.7983, 0.4107, 0.9277], ["O", 0.998, 0.0099, 0.9661], ["O", 0.1649, 0.8249, 0.6074], ["O", 0.6413, 0.3208, 0.9662], ["O", 0.5264, 0.035, 0.6067], ["Ba", 0.5497, 0.249, 0.7627], ["O", 0.9707, 0.4805, 0.6073], ["O", 0.8182, 0.1649, 0.9102], ["O", 0.0082, 0.0613, 0.734], ["O", 0.1081, 0.4346, 0.7842], ["Zr", 0.9782, 0.8363, 0.9476], ["O", 0.2121, 0.0136, 0.659], ["Zr", 0.6608, 0.0826, 0.8774], ["N", 0.9925, 0.1545, 0.656], ["Zr", 0.3658, 0.3493, 0.9423], ["Ba", 0.8594, 0.2294, 0.8053], ["O", 0.4986, 0.5004, 0.6075], ["O", 0.548, 0.0452, 0.7883], ["Zr", 0.2633, 0.1987, 0.8189], ["Ba", 0.7783, 0.924, 0.6338], ["O", 0.145, 0.5268, 0.8453], ["O", 0.2526, 0.2193, 0.8625], ["O", 0.6978, 0.7294, 0.7519], ["Ba", 0.3545, 0.0002, 0.9283], ["Ba", 0.578, 0.3291, 0.6335], ["O", 0.0117, 0.0066, 0.6074], ["O", 0.9825, 0.8004, 0.7608], ["O", 0.0144, 0.4698, 0.7099], ["O", 0.3261, 0.5439, 0.7268], ["O", 0.8732, 0.5091, 0.7956], ["Zr", 0.3844, 0.9607, 0.8163], ["O", 0.2954, 0.7556, 0.7958], ["O", 0.5016, 0.5032, 0.9665], ["O", 0.829, 0.6543, 0.9653], ["Zr", 0.7958, 0.4109, 0.7001], ["O", 0.1535, 0.8352, 0.9645], ["N", 0.1666, 0.3393, 0.6102], ["Zr", 0.4765, 0.2962, 0.8692], ["O", 0.291, 0.4504, 0.9172], ["O", 0.9695, 0.7934, 0.699], ["Ba", 0.5167, 0.8248, 0.7477], ["O", 0.3189, 0.1697, 0.9657], ["O", 0.5832, 0.4836, 0.7892], ["Ba", 0.3624, 0.8746, 0.642], ["O", 0.6511, 0.2194, 0.7153], ["N", 0.3689, 0.6848, 0.6084], ["O", 0.3295, 0.4086, 0.8113], ["O", 0.8298, 0.177, 0.9669], ["Zr", 0.1779, 0.5205, 0.9436], ["N", 0.8165, 0.7544, 0.8142], ["O", 0.0384, 0.1136, 0.8105]]}, "structure_after_r2scan": {"lattice_angstrom": [[9.228, 5.328, 0.0], [-9.228, 5.328, 0.0], [0.0, 0.0, 47.877]], "sites_fractional": [["Si", 0.9972, 0.495, 0.5739], ["Si", 0.1655, 0.829, 0.5746], ["Si", 0.0069, 0.9999, 0.5742], ["Si", 0.1677, 0.3343, 0.5745], ["Si", 0.337, 0.669, 0.5742], ["Si", 0.3293, 0.1624, 0.5728], ["Si", 0.4968, 0.502, 0.5733], ["Si", 0.6636, 0.8331, 0.5647], ["Si", 0.5021, 0.0074, 0.5734], ["Si", 0.6695, 0.3353, 0.5631], ["Si", 0.8321, 0.6703, 0.5743], ["Si", 0.8355, 0.1668, 0.5729], ["C", 0.1655, 0.6631, 0.5605], ["C", 0.3323, 0.9981, 0.5598], ["C", 0.1669, 0.1676, 0.5595], ["C", 0.3333, 0.5005, 0.5593], ["C", 0.5001, 0.8391, 0.5589], ["C", 0.4998, 0.3338, 0.5598], ["C", 0.6648, 0.666, 0.5593], ["C", 0.8356, 0.9991, 0.5602], ["C", 0.6703, 0.1682, 0.5585], ["C", 0.8349, 0.5047, 0.5593], ["C", 1.0, 0.8322, 0.5601], ["C", 1.0, 0.3317, 0.5596], ["Si", 0.1664, 0.6652, 0.521], ["Si", 0.332, 0.9987, 0.5206], ["Si", 0.1664, 0.1662, 0.5205], ["Si", 0.3324, 0.4997, 0.5205], ["Si", 0.4986, 0.8338, 0.5193], ["Si", 0.4984, 0.333, 0.5193], ["Si", 0.6662, 0.6663, 0.5193], ["Si", 0.835, 0.0003, 0.5196], ["Si", 0.6674, 0.1663, 0.5189], ["Si", 0.8353, 0.5021, 0.5193], ["Si", 0.0006, 0.8334, 0.5208], ["Si", 0.0011, 0.3336, 0.5205], ["C", 0.1667, 0.5, 0.5068], ["C", 0.3333, 0.8333, 0.5068], ["C", 0.1667, 1.0, 0.5068], ["C", 0.3333, 0.3333, 0.5068], ["C", 0.5, 0.6667, 0.5068], ["C", 0.5, 0.1667, 0.5068], ["C", 0.6667, 0.5, 0.5068], ["C", 0.8333, 0.8333, 0.5068], ["C", 0.6667, 1.0, 0.5068], ["C", 0.8333, 0.3333, 0.5068], ["C", 0.0, 0.6667, 0.5068], ["C", 0.0, 0.1667, 0.5068], ["Si", 0.1667, 0.5, 0.4672], ["Si", 0.3333, 0.8333, 0.4672], ["Si", 0.1667, 1.0, 0.4672], ["Si", 0.3333, 0.3333, 0.4672], ["Si", 0.5, 0.6667, 0.4672], ["Si", 0.5, 0.1667, 0.4672], ["Si", 0.6667, 0.5, 0.4672], ["Si", 0.8333, 0.8333, 0.4672], ["Si", 0.6667, 1.0, 0.4672], ["Si", 0.8333, 0.3333, 0.4672], ["Si", 0.0, 0.6667, 0.4672], ["Si", 0.0, 0.1667, 0.4672], ["C", 0.1667, 0.6667, 0.454], ["C", 0.3333, 0.0, 0.454], ["C", 0.1667, 0.1667, 0.454], ["C", 0.3333, 0.5, 0.454], ["C", 0.5, 0.8333, 0.454], ["C", 0.5, 0.3333, 0.454], ["C", 0.6667, 0.6667, 0.454], ["C", 0.8333, 0.0, 0.454], ["C", 0.6667, 0.1667, 0.454], ["C", 0.8333, 0.5, 0.454], ["C", 0.0, 0.8333, 0.454], ["C", 0.0, 0.3333, 0.454], ["Si", 0.1667, 0.6667, 0.4146], ["Si", 0.3333, 0.0, 0.4146], ["Si", 0.1667, 0.1667, 0.4146], ["Si", 0.3333, 0.5, 0.4146], ["Si", 0.5, 0.8333, 0.4146], ["Si", 0.5, 0.3333, 0.4146], ["Si", 0.6667, 0.6667, 0.4146], ["Si", 0.8333, 0.0, 0.4146], ["Si", 0.6667, 0.1667, 0.4146], ["Si", 0.8333, 0.5, 0.4146], ["Si", 0.0, 0.8333, 0.4146], ["Si", 0.0, 0.3333, 0.4146], ["C", 1.0, 0.5, 0.4016], ["C", 0.1667, 0.8333, 0.4016], ["C", 0.0, 0.0, 0.4016], ["C", 0.1667, 0.3333, 0.4016], ["C", 0.3333, 0.6667, 0.4016], ["C", 0.3333, 0.1667, 0.4016], ["C", 0.5, 0.5, 0.4016], ["C", 0.6667, 0.8333, 0.4016], ["C", 0.5, 1.0, 0.4016], ["C", 0.6667, 0.3333, 0.4016], ["C", 0.8333, 0.6667, 0.4016], ["C", 0.8333, 0.1667, 0.4016], ["Si", 1.0, 0.5, 0.362], ["Si", 0.1667, 0.8333, 0.362], ["Si", 0.0, 0.0, 0.362], ["Si", 0.1667, 0.3333, 0.362], ["Si", 0.3333, 0.6667, 0.362], ["Si", 0.3333, 0.1667, 0.362], ["Si", 0.5, 0.5, 0.362], ["Si", 0.6667, 0.8333, 0.362], ["Si", 0.5, 1.0, 0.362], ["Si", 0.6667, 0.3333, 0.362], ["Si", 0.8333, 0.6667, 0.362], ["Si", 0.8333, 0.1667, 0.362], ["C", 0.1667, 0.6667, 0.3489], ["C", 0.3333, 0.0, 0.3489], ["C", 0.1667, 0.1667, 0.3489], ["C", 0.3333, 0.5, 0.3489], ["C", 0.5, 0.8333, 0.3489], ["C", 0.5, 0.3333, 0.3489], ["C", 0.6667, 0.6667, 0.3489], ["C", 0.8333, 0.0, 0.3489], ["C", 0.6667, 0.1667, 0.3489], ["C", 0.8333, 0.5, 0.3489], ["C", 0.0, 0.8333, 0.3489], ["C", 0.0, 0.3333, 0.3489], ["H", 0.1667, 0.6667, 0.3265], ["H", 0.3333, 0.0, 0.3265], ["H", 0.1667, 0.1667, 0.3265], ["H", 0.3333, 0.5, 0.3265], ["H", 0.5, 0.8333, 0.3265], ["H", 0.5, 0.3333, 0.3265], ["H", 0.6667, 0.6667, 0.3265], ["H", 0.8333, 0.0, 0.3265], ["H", 0.6667, 0.1667, 0.3265], ["H", 0.8333, 0.5, 0.3265], ["H", 0.0, 0.8333, 0.3265], ["H", 0.0, 0.3333, 0.3265], ["Si", 0.9984, 0.4973, 0.0006], ["Si", 0.1661, 0.8329, 0.9998], ["Si", 0.9984, 0.0044, 0.0007], ["Si", 0.1681, 0.333, 0.0009], ["Si", 0.3347, 0.67, 0.0001], ["Si", 0.3315, 0.166, 0.0], ["Si", 0.501, 0.5015, 0.0008], ["Si", 0.6704, 0.8331, 0.9999], ["Si", 0.5051, 0.0016, 0.9998], ["Si", 0.6601, 0.3294, 0.999], ["Si", 0.829, 0.6593, 0.0], ["Si", 0.8323, 0.1687, 0.0001], ["C", 0.1658, 0.6672, 0.0129], ["C", 0.3346, 0.9994, 0.0119], ["C", 0.1666, 0.1666, 0.0135], ["C", 0.3339, 0.5022, 0.0132], ["C", 0.5024, 0.8337, 0.0127], ["C", 0.4968, 0.3327, 0.0134], ["C", 0.6676, 0.6663, 0.0132], ["C", 0.8327, 0.0015, 0.0135], ["C", 0.6661, 0.1675, 0.0135], ["C", 0.831, 0.496, 0.0128], ["C", 0.9979, 0.8327, 0.0122], ["C", 0.0012, 0.3328, 0.0133], ["Si", 0.1664, 0.6668, 0.0525], ["Si", 0.3339, 0.0, 0.0522], ["Si", 0.1666, 0.1668, 0.0528], ["Si", 0.3334, 0.5004, 0.0526], ["Si", 0.5006, 0.8334, 0.0524], ["Si", 0.4993, 0.3329, 0.0525], ["Si", 0.6669, 0.6666, 0.0526], ["Si", 0.833, 0.0003, 0.0526], ["Si", 0.6664, 0.1668, 0.0525], ["Si", 0.8326, 0.4989, 0.0524], ["Si", 0.9993, 0.8329, 0.0523], ["Si", 1.0, 0.3329, 0.0526], ["C", 0.1667, 0.5, 0.0656], ["C", 0.3333, 0.8333, 0.0656], ["C", 0.1667, 1.0, 0.0656], ["C", 0.3333, 0.3333, 0.0656], ["C", 0.5, 0.6667, 0.0656], ["C", 0.5, 0.1667, 0.0656], ["C", 0.6667, 0.5, 0.0656], ["C", 0.8333, 0.8333, 0.0656], ["C", 0.6667, 1.0, 0.0656], ["C", 0.8333, 0.3333, 0.0656], ["C", 0.0, 0.6667, 0.0656], ["C", 0.0, 0.1667, 0.0656], ["Si", 0.1667, 0.5, 0.1052], ["Si", 0.3333, 0.8333, 0.1052], ["Si", 0.1667, 1.0, 0.1052], ["Si", 0.3333, 0.3333, 0.1052], ["Si", 0.5, 0.6667, 0.1052], ["Si", 0.5, 0.1667, 0.1052], ["Si", 0.6667, 0.5, 0.1052], ["Si", 0.8333, 0.8333, 0.1052], ["Si", 0.6667, 1.0, 0.1052], ["Si", 0.8333, 0.3333, 0.1052], ["Si", 0.0, 0.6667, 0.1052], ["Si", 0.0, 0.1667, 0.1052], ["C", 0.1667, 0.6667, 0.1184], ["C", 0.3333, 0.0, 0.1184], ["C", 0.1667, 0.1667, 0.1184], ["C", 0.3333, 0.5, 0.1184], ["C", 0.5, 0.8333, 0.1184], ["C", 0.5, 0.3333, 0.1184], ["C", 0.6667, 0.6667, 0.1184], ["C", 0.8333, 0.0, 0.1184], ["C", 0.6667, 0.1667, 0.1184], ["C", 0.8333, 0.5, 0.1184], ["C", 0.0, 0.8333, 0.1184], ["C", 0.0, 0.3333, 0.1184], ["Si", 0.1667, 0.6667, 0.1578], ["Si", 0.3333, 0.0, 0.1578], ["Si", 0.1667, 0.1667, 0.1578], ["Si", 0.3333, 0.5, 0.1578], ["Si", 0.5, 0.8333, 0.1578], ["Si", 0.5, 0.3333, 0.1578], ["Si", 0.6667, 0.6667, 0.1578], ["Si", 0.8333, 0.0, 0.1578], ["Si", 0.6667, 0.1667, 0.1578], ["Si", 0.8333, 0.5, 0.1578], ["Si", 0.0, 0.8333, 0.1578], ["Si", 0.0, 0.3333, 0.1578], ["C", 1.0, 0.5, 0.1708], ["C", 0.1667, 0.8333, 0.1708], ["C", 0.0, 0.0, 0.1708], ["C", 0.1667, 0.3333, 0.1708], ["C", 0.3333, 0.6667, 0.1708], ["C", 0.3333, 0.1667, 0.1708], ["C", 0.5, 0.5, 0.1708], ["C", 0.6667, 0.8333, 0.1708], ["C", 0.5, 1.0, 0.1708], ["C", 0.6667, 0.3333, 0.1708], ["C", 0.8333, 0.6667, 0.1708], ["C", 0.8333, 0.1667, 0.1708], ["Si", 1.0, 0.5, 0.2104], ["Si", 0.1667, 0.8333, 0.2104], ["Si", 0.0, 0.0, 0.2104], ["Si", 0.1667, 0.3333, 0.2104], ["Si", 0.3333, 0.6667, 0.2104], ["Si", 0.3333, 0.1667, 0.2104], ["Si", 0.5, 0.5, 0.2104], ["Si", 0.6667, 0.8333, 0.2104], ["Si", 0.5, 1.0, 0.2104], ["Si", 0.6667, 0.3333, 0.2104], ["Si", 0.8333, 0.6667, 0.2104], ["Si", 0.8333, 0.1667, 0.2104], ["C", 0.1667, 0.6667, 0.2235], ["C", 0.3333, 0.0, 0.2235], ["C", 0.1667, 0.1667, 0.2235], ["C", 0.3333, 0.5, 0.2235], ["C", 0.5, 0.8333, 0.2235], ["C", 0.5, 0.3333, 0.2235], ["C", 0.6667, 0.6667, 0.2235], ["C", 0.8333, 0.0, 0.2235], ["C", 0.6667, 0.1667, 0.2235], ["C", 0.8333, 0.5, 0.2235], ["C", 0.0, 0.8333, 0.2235], ["C", 0.0, 0.3333, 0.2235], ["H", 0.1667, 0.6667, 0.2459], ["H", 0.3333, 0.0, 0.2459], ["H", 0.1667, 0.1667, 0.2459], ["H", 0.3333, 0.5, 0.2459], ["H", 0.5, 0.8333, 0.2459], ["H", 0.5, 0.3333, 0.2459], ["H", 0.6667, 0.6667, 0.2459], ["H", 0.8333, 0.0, 0.2459], ["H", 0.6667, 0.1667, 0.2459], ["H", 0.8333, 0.5, 0.2459], ["H", 0.0, 0.8333, 0.2459], ["H", 0.0, 0.3333, 0.2459], ["Zr", 0.7525, 0.5824, 0.7649], ["O", 0.7, 0.4615, 0.6734], ["N", 0.5399, 0.8997, 0.9086], ["Zr", 0.9928, 0.8901, 0.7884], ["Zr", 0.8626, 0.8443, 0.7208], ["Ba", 0.2183, 0.9762, 0.7098], ["Zr", 0.2368, 0.5014, 0.8155], ["O", 0.3332, 0.17, 0.6063], ["O", 0.519, 0.0007, 0.9652], ["O", 0.7494, 0.9126, 0.6989], ["O", 0.4419, 0.1443, 0.828], ["N", 0.1407, 0.8936, 0.8159], ["O", 0.1398, 0.5005, 0.6541], ["O", 0.094, 0.5271, 0.909], ["O", 0.7047, 0.4525, 0.7319], ["O", 0.0101, 0.8574, 0.9085], ["Zr", 0.1887, 0.1602, 0.6385], ["Ba", 0.9599, 0.5923, 0.83], ["O", 0.0047, 0.4901, 0.9663], ["O", 0.3277, 0.6731, 0.9656], ["O", 0.6135, 0.2068, 0.8792], ["Ba", 0.0572, 0.2716, 0.8859], ["O", 0.6841, 0.8398, 0.9656], ["Ba", 0.5293, 0.5233, 0.6966], ["O", 0.4387, 0.2757, 0.9094], ["Ba", 0.2276, 0.2933, 0.7565], ["Zr", 0.3367, 0.5178, 0.6322], ["O", 0.4521, 0.6361, 0.8309], ["Ba", 0.9734, 0.6615, 0.6449], ["O", 0.831, 0.1537, 0.6066], ["Zr", 0.2242, 0.582, 0.6925], ["O", 0.5991, 0.4622, 0.8528], ["O", 0.8229, 0.0626, 0.8543], ["O", 0.8223, 0.2892, 0.6635], ["Ba", 0.0892, 0.598, 0.7557], ["Zr", 0.9773, 0.3068, 0.6349], ["O", 0.3559, 0.351, 0.6557], ["O", 0.4138, 0.6507, 0.6697], ["Zr", 0.5797, 0.5628, 0.8191], ["O", 0.8131, 0.6628, 0.6076], ["O", 0.2966, 0.1163, 0.7752], ["Ba", 0.9576, 0.918, 0.8597], ["O", 0.4635, 0.9103, 0.8508], ["Zr", 0.6798, 0.9936, 0.9424], ["Ba", 0.9352, 0.186, 0.7044], ["Ba", 0.3681, 0.6679, 0.8816], ["O", 0.2845, 0.7764, 0.7089], ["O", 0.1824, 0.3393, 0.9661], ["Ba", 0.7972, 0.3894, 0.9269], ["O", 0.9983, 0.0075, 0.9662], ["O", 0.1624, 0.8214, 0.608], ["O", 0.6417, 0.3221, 0.9658], ["O", 0.5261, 0.0378, 0.6063], ["Ba", 0.5746, 0.2244, 0.7677], ["O", 0.9624, 0.4689, 0.6071], ["O", 0.804, 0.1415, 0.9101], ["O", 0.9991, 0.0267, 0.7418], ["O", 0.1021, 0.3974, 0.7838], ["Zr", 0.9823, 0.8351, 0.9482], ["O", 0.2462, 0.0377, 0.6615], ["Zr", 0.6509, 0.0408, 0.8774], ["N", 0.009, 0.1569, 0.6568], ["Zr", 0.3737, 0.3466, 0.9423], ["Ba", 0.8669, 0.1812, 0.8065], ["O", 0.4968, 0.4995, 0.6071], ["O", 0.5135, 0.97, 0.785], ["Zr", 0.2554, 0.1427, 0.8159], ["Ba", 0.7886, 0.9166, 0.6392], ["O", 0.0944, 0.4414, 0.8452], ["O", 0.2437, 0.1613, 0.8606], ["O", 0.6793, 0.7052, 0.7421], ["Ba", 0.3529, 0.9962, 0.9272], ["Ba", 0.584, 0.325, 0.6298], ["O", 0.0149, 0.0047, 0.608], ["O", 0.9611, 0.7565, 0.7544], ["O", 0.9977, 0.4788, 0.7075], ["O", 0.2824, 0.4929, 0.7217], ["O", 0.8388, 0.4673, 0.7862], ["Zr", 0.3705, 0.9117, 0.8154], ["O", 0.2426, 0.6926, 0.8056], ["O", 0.5024, 0.5044, 0.9664], ["O", 0.8304, 0.6534, 0.9653], ["Zr", 0.7781, 0.3717, 0.6991], ["O", 0.1577, 0.8359, 0.9648], ["N", 0.1677, 0.3373, 0.6101], ["Zr", 0.4681, 0.2612, 0.867], ["O", 0.2907, 0.4398, 0.9173], ["O", 0.961, 0.8014, 0.6918], ["Ba", 0.5406, 0.8639, 0.7335], ["O", 0.3205, 0.166, 0.9655], ["O", 0.5541, 0.4644, 0.7827], ["Ba", 0.366, 0.8809, 0.6417], ["O", 0.6757, 0.1767, 0.7199], ["N", 0.3692, 0.6873, 0.6085], ["O", 0.3182, 0.3604, 0.8131], ["O", 0.8258, 0.1688, 0.9663], ["Zr", 0.1762, 0.5093, 0.9442], ["N", 0.7993, 0.723, 0.8066], ["O", 0.0346, 0.0829, 0.806]]}, "definitions": "The barrier for holes is the channel's valence edge less the insulator's, and that for electrons is the insulator's conduction edge less the channel's. By our own rule, the glass's valence edge passes over one filled level for every 20 anions, which in oxides usually puts it 0.2 to 0.7 eV under the highest, and with nitrogen can put it further. Its conduction edge passes over up to as many empty levels that are spread over fewer than ten atoms.", "run_times": ["r²SCAN and HSE06 on the channel's crystal (8 atoms): 8 s on 16 vCPUs (Intel Xeon).", "melt, quench and vibrations of the glass with PET-MAD, 6 runs (97 atoms): 1,529 to 1,583 s each on 4 vCPUs (AMD EPYC).", "r²SCAN relaxation of the glass in the DFT code, 6 runs (97 atoms): 245 to 844 s each on 16 vCPUs (AMD EPYC, Intel Xeon).", "levels of the glass in the DFT code, once with HSE06 and twice with dielectric-dependent PBE0, 6 runs (97 atoms): 289 to 445 s each on 16 vCPUs (AMD EPYC).", "melt and quench of the insulator on the channel with PET-MAD, 10 runs (267 atoms): 1,017 to 1,585 s each on 16 vCPUs (AMD EPYC).", "r²SCAN relaxation of the stack in the DFT code, 10 runs (363 atoms): 269 to 613 s each on 16 vCPUs (AMD EPYC, Intel Xeon)."]}